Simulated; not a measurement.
{"formula": "Ta3Nb2Pt", "space_group": "P4/mmm", "property": "relaxed structure and formation energy", "method": {"name": "r²SCAN", "program": "dft", "known_error": "On alloys and other crystals with few anions or none in our tests, it missed measured formation enthalpies by 0.05 eV per atom and volumes by 1.5% on average. Its competing phases and elements may have used any of our builds. Put on one zero, their energies agreed within 0.13 meV per atom in nine of ten, but about one magnetic run in fifty ended in another state."}, "notes": ["A learned potential took the relaxation's first steps, and DFT finished it. No distortion of lower symmetry was looked for, except any that an order of spins or orbitals brings, so the crystal may be unstable against one.", "The values with spin–orbit coupling rest on a further run, with no atom moved. All the others leave it out.", "The hull is built from a list of measured and predicted phases of these elements, in the same method. Most of those were relaxed by a learned potential and then loosely by DFT, which in a few left the potential's cell as it was.", "In our tests the cohesive energies of 22 transition metals missed by 0.4 eV per atom on average, and a compound carries its elements' errors in proportion.", "The states at the Fermi level are averaged over about 0.1 eV.", "A label such as Ta1 counts that element's sites, in the structure's order.", "The formation energy is relative to bcc Ta, bcc Nb and fcc Pt.", "Our list of phases has no other structure of this formula, so none was compared."], "structure": {"cell": {"a": 3.313, "c": 9.57}, "sites": [["Ta", "1a", 0, 0, 0], ["Ta", "2g", 0, 0, 0.3354], ["Nb", "2h", 0.5, 0.5, 0.1714], ["Pt", "1d", 0.5, 0.5, 0.5]], "relaxed_in": "r²SCAN", "before_relaxation": {"source": "a calculated one from the Alexandria database", "space_group": "P4/mmm", "cell": {"a": 3.332, "c": 9.605}, "sites": [["Ta", "1a", 0, 0, 0], ["Ta", "2g", 0, 0, 0.3361], ["Nb", "2h", 0.5, 0.5, 0.1712], ["Pt", "1d", 0.5, 0.5, 0.5]]}}, "values": {"formation_energy_eV_per_atom": -0.242, "energy_above_hull_meV_per_atom": 95, "cohesive_energy_eV_per_atom": 7.31, "band_gap_eV": 0.0, "states_at_fermi_level_per_eV_per_atom": 0.77, "unenhanced_sommerfeld_coefficient_mJ_per_K2_per_mol_of_atoms": 1.82, "density_g_per_cm3": 14.6, "volume_Å3_per_atom": 17.51, "magnetic_order": "none", "formation_energy_with_spin_orbit_eV_per_atom": -0.245, "band_gap_with_spin_orbit_eV": 0.0, "states_at_fermi_level_with_spin_orbit_per_eV_per_atom": 0.78, "dimensions_of_bonding": 3, "is_polar": false, "nearest_neighbours_Å": {"Ta–Nb": 2.82, "Ta–Pt": 2.82}, "neighbours": {"Ta1": "8 Nb at 2.86 Å and 6 Ta (2 at 3.21 and 4 at 3.31 Å)", "Ta2": "4 Nb at 2.82 Å, 4 Pt at 2.82 Å and 6 Ta (1 at 3.15, 1 at 3.21 and 4 at 3.31 Å)", "Nb": "8 Ta (4 at 2.82 and 4 at 2.86 Å), 1 Pt at 3.14 Å and 5 Nb (1 at 3.28 and 4 at 3.31 Å)", "Pt": "8 Ta at 2.82 Å, 2 Nb at 3.14 Å and 4 Pt at 3.31 Å"}, "lowest_mixture_of_other_formulas": [{"formula": "Ta13Pt3", "space_group": "Pmmm", "share_of_atoms": 0.615, "formation_energy_eV_per_atom": -0.381, "structure_is_from": "our own calculations"}, {"formula": "Nb7Pt", "space_group": "F4_132", "share_of_atoms": 0.333, "formation_energy_eV_per_atom": -0.252, "structure_is_from": "our own calculations"}, {"formula": "Nb13Pt3", "space_group": "Fm-3", "share_of_atoms": 0.051, "formation_energy_eV_per_atom": -0.37, "structure_is_from": "our own calculations"}], "energy_above_that_mixture_meV_per_atom": 95}, "notes_on_the_results": {"notes": ["No lower state came from starting with parallel or opposed spins."]}, "run_times": {"relaxation_and_ground_state": ["The learned potential PET-MAD, first guess at the structure, which DFT may not use (6 atoms): 17 s on 4 vCPUs (AMD EPYC).", "r²SCAN single point, 11 runs: from 4 s (6 atoms, 288 k-points, light settings) to 26 s (12 atoms, 144 k-points, spin-polarised, light settings) on 4 vCPUs, summing to 2.5 min.", "r²SCAN relaxation (6 atoms, 384 k-points, 5 steps): 12 s on 4 vCPUs (AMD EPYC).", "r²SCAN relaxation (6 atoms, 864 k-points, 4 steps): 11 s on 16 vCPUs (AMD EPYC).", "r²SCAN single point with band energies (6 atoms, 432 k-points, bands at 205 k-points): 14 s on 4 vCPUs (AMD EPYC).", "r²SCAN single point with density of states (6 atoms, 243 k-points, 1,944-point k-mesh for the density of states): 11 s on 4 vCPUs (Intel Xeon).", "r²SCAN+SOC single point with density of states (6 atoms, 243 k-points, 1,944-point k-mesh for the density of states): 17 s on 16 vCPUs (AMD EPYC).", "Together these used 21 vCPU-minutes."]}}